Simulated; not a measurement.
{"formula": "NiPt3", "space_group": "Pmmm", "property": "magnetic ground state among collinear orders", "method": {"name": "r²SCAN", "program": "dft", "known_error": "On metals of V to Ni other than oxides and halides in our tests, it told rightly whether a magnet has a net moment or is an antiferromagnet in 82 of 96, made strong magnets' net moments 14% too large on average, and gave moments to 13 of 22 that have no magnetic order. Its competing phases and elements may have used one too. Put on one zero, their energies agreed within 0.13 meV per atom in nine of ten, but about one magnetic run in fifty ended in another state."}, "notes": ["The moments are spins alone, and a site's is that within a sphere whose radius is about 0.4 of its atom's shortest bond.", "A label such as Pt1 counts that element's sites, in the structure's order.", "The values with spin–orbit coupling rest on a further run, with no atom moved and the spins started along c. All the others leave it out.", "Moments that are too large can reverse the polarisation's sign, as they do in iron.", "In our tests r²SCAN made most magnetic metals' net moments too large, a few by over half. A weak moment can be several times too large, and even a large one may not be real."], "caution": "Some of these results are doubtful; see the notes after them.", "structure": {"cell": {"a": 2.739, "b": 3.799, "c": 5.514}, "sites": [["Ni", "1a", 0, 0, 0], ["Pt", "1c", 0, 0, 0.5], ["Pt", "2t", 0.5, 0.5, 0.239]], "relaxed_in": "r²SCAN", "starting_structure": "a calculated one from the Alexandria database"}, "values": {"magnetic_order": "ferromagnetic", "kind_of_order_is_decided_in_this_method": true, "net_moment_μB_per_formula_unit": 2.08, "magnetisation_T": 0.42, "site_moments_μB": {"Ni": 1.03, "Pt1": 0.36, "Pt2": 0.4}, "spin_polarisation_at_fermi_level_percent": -50, "with_spin_orbit": {"sizes_of_spin_moments_μB": {"Ni": 0.99, "Pt": 0.33}, "net_spin_moment_μB_per_formula_unit": 1.88}, "without_it_on_the_same_k_points": {"sizes_of_spin_moments_μB": {"Ni": 1.04, "Pt": 0.4}, "net_spin_moment_μB_per_formula_unit": 2.13}, "list_of_orders": [{"order": "parallel spins", "energy_meV_per_magnetic_atom": 0}, {"order": "spins opposed in none of the Ni–Ni pairs at 2.74 Å, all at 3.80 Å and all at 5.51 Å (no moment on Pt)", "energy_meV_per_magnetic_atom": 53}, {"order": "spins opposed in all of the Ni–Ni pairs at 2.74 Å, none at 3.80 Å and all at 5.51 Å (no moment on Pt)", "energy_meV_per_magnetic_atom": 57}, {"order": "spins opposed in all of the Ni–Ni pairs at 2.74 Å, all at 3.80 Å and none at 5.51 Å (no moment on Pt)", "energy_meV_per_magnetic_atom": 58}]}, "ground_state": {"method": "r²SCAN", "program": "dft", "energy_above_hull_meV_per_atom": 47}, "notes_on_the_results": {"notes": ["By their coarse meshes of k-points, the list's energies can be several meV off.", "The polarisation is averaged over about 0.1 eV, and is negative since it favours the minority spin.", "Another structure of this formula, one built by analogy with a form of CoPt₃, in space group R-3m, lies 43 meV per atom below the crystal.", "This is the lowest state found from 24 collinear starts. The list's distances and energies, per Ni, are from rougher runs with fewer k-points, on the structure relaxed from parallel spins. With the two compared states relaxed and with the full k-points, the best other state lies 37 meV per Ni higher. The list leaves out further states, from +65 up."]}}